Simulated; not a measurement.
{"formula": "WN", "space_group": "P-6m2", "property": "dilute substitutional solute", "of": {"solute": "Sn"}, "method": {"name": "r²SCAN supercell, relaxed in a fixed cell and corrected for its strain", "program": "dft", "known_error": "In pure non-magnetic metals, plain r²SCAN missed 22 measured heats of solution by 0.13 eV on average and up to 0.5, 32 changes of volume by 0.6 Å³ and up to 3.8, with transition metals' the worst, and 18 bindings with a vacancy by 0.07 eV and up to 0.2, and all three heats at saturation were 0.3 to 0.7 eV too high; no compound was checked."}, "notes": ["One atom of Sn took the place of one of W or N in a supercell of 64 atoms that repeats every 9.5 Å, and the atoms were relaxed in the fixed cell. Each of two unlike sites was calculated.", "No site between the atoms was calculated. Each relaxation kept its starting symmetry, so a lower form with less would have been missed. Zero-point motion and the entropy of vibrations are left out.", "The values leave out spin–orbit coupling.", "The remaining notes are on the crystal's structure and ground state.", "A real form can lie above another if it is made at high pressure or temperature. DFT can also misrank two forms, as r²SCAN puts rutile above anatase, and hcp Co above bcc."], "caution": "Some of these results are doubtful; see the notes after them.", "structure": {"cell": {"a": 2.852, "c": 2.891}, "sites": [["W", "1a", 0, 0, 0], ["N", "1d", "1/3", "2/3", 0.5]], "relaxed_in": "r²SCAN", "starting_structure": "a calculated one from the Materials Project"}, "values": {"replaces": "W", "heat_of_solution_from_its_element_eV": 2.4, "chemical_potential_of_the_replaced_atom_for_that_heat_from_its_element_eV": 0.0, "heat_of_solution_at_saturation_eV": 2.4, "change_of_volume_Å3_per_solute_atom": 9.3}, "ground_state": {"method": "r²SCAN", "program": "dft", "energy_above_hull_meV_per_atom": 326, "magnetic_order": "none"}, "notes_on_the_results": {"notes": ["Its heat of solution on W is 2.40 eV, counted from grey Sn (space group Fd-3m). By these energies the host can't form from its gas at 1000 K and 1 bar, so that is in the growth that needs the least of it, with a chemical potential, counted from the element at 0 K, of 0.00 eV for W, in equilibrium with elemental W. It would be 6.19 eV on N. None of the compounds of Sn that were calculated would form first in that growth, so the heat at saturation is the same. The higher that is, the less dissolves. The host lies 313 meV per atom above its competing phases, which set the chemical potentials. Its own atoms' are on average that much higher, and one element's may be several times that, which would shift the heats. r²SCAN puts grey tin about 0.1 eV too low beside the metal, which raises a heat that is counted from it.", "Relaxing moves the nearest atoms: 6 N by 0.18 Å outwards on average. By the cell's stress and the host's bulk modulus, each atom of Sn would swell the crystal by 9.3 Å³, or 91% of a mean atom's volume. For the fixed cell's strain, 0.11 eV has been taken off its energy there. For so large a misfit, larger cells changed the heats by up to 0.2 eV in our tests. No moment was put on the solute.", "The remaining notes are on the crystal's structure and ground state.", "The crystal lies 326 meV per atom above another structure of this formula, one from OQMD in space group Pm-3m."]}, "run_times": {"this_property": ["Choice of a supercell: 3 s on 16 vCPUs (AMD EPYC).", "r²SCAN single point, 3 runs (2 atoms, 6,912 k-points): 20 to 26 s each on 4 vCPUs (AMD EPYC), summing to 67 s.", "r²SCAN single point, 4 runs (64 atoms): from 41 s (3×3×3 k-mesh, spin-polarised) to 1.9 min (6×6×6 k-mesh) on 16 vCPUs (AMD EPYC), summing to 5.0 min.", "r²SCAN relaxation in a fixed cell, 4 runs (64 atoms, 3×3×3 k-mesh): from 42 s (5 steps) to 92 s (12 steps) on 16 vCPUs (AMD EPYC), summing to 3.9 min.", "Together these used 2.5 vCPU-hours.", "Its runs, timed or not, include those on the perfect crystal, but not any shared ones behind its elements' energies and its competing phases."]}}